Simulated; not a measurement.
{"formula": "EuTe", "space_group": "Fm-3m", "property": "the optical frequencies, with the atoms that move in each", "method": {"name": "lattice dynamics at Γ, starting from the crystal as relaxed in AM05", "program": "VASP 6.6.1", "run_in": "AM05", "as_run": ["VASP calculated the vibrations at Γ from displacements in AM05, for the relaxed crystal, in its magnetic order."], "in_general": "The harmonic frequencies at the zone centre of the primitive cell are calculated in the ground state's own method and magnetic order, for a metal or an insulator. They leave out the longitudinal shift, anharmonicity and the rest of the zone, so they can't show that a crystal is stable. Against 15 or more crystals' measurements, r²SCAN's and HSE06's highest frequency was typically 2 or 3% off, more if soft. Our DFT code gives the force constants, or VASP the forces on displaced atoms, from which our own scripts take them. The scripts impose the crystal's symmetry and the acoustic sum rule, and find the modes.", "caveats": ["The ground state's runs didn't search the filling of the open d or f shell, so a state of lower energy, perhaps with a gap, may have been missed."]}, "notes": ["VASP calculated the vibrations at Γ from displacements in AM05, for the relaxed crystal, in its magnetic order."], "values": {"lowest_optical_vibration_at_Γ_in_cm⁻¹": 120, "highest_vibration_at_Γ_without_the_longitudinal_shift_in_cm⁻¹": 120}, "structure": {"cell": {"a": 6.405}, "sites": [["Eu", "4a", 0, 0, 0], ["Te", "4b", 0.5, 0.5, 0.5]], "relaxed_in": "AM05", "starting_structure": "a measured one from the Crystallography Open Database"}, "notes_on_the_results": {"notes": ["Optical vibrations at Γ in cm⁻¹: 120 (×3). Its kinetic energy is 54% Te and 46% Eu.", "Each element's frequency in cm⁻¹, if one of its atoms moved in every primitive cell, all in step, with the other atoms held, as a root mean square over sites and directions: Eu 81 and Te 89. The root mean square of all the frequencies at Γ, with the three acoustic ones as zero, is 85 cm⁻¹."]}, "run_times": {"this_calculation": ["VASP, AM05 forces in one displaced cell for Γ phonons, 2 runs (2 atoms, 15×15×15 k-mesh, spin-polarised): 94 s to 2.0 min each on 16 vCPUs (AMD EPYC)."]}}